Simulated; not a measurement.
{"formula": "SiSe2", "space_group": "P2_1/c", "property": "point defect", "of": {"defect": "N on Se's site", "site": ["Se", "4e", 0.4929, 0.1918, 0.7288]}, "method": {"name": "r²SCAN+rVV10 supercell at one k-point, searched from several starting structures in PBEsol, corrected for its size, and set against HSE06's band edges", "program": "VASP 6.6.1, with our DFT code for the band edges and the permittivity, and pydefect 0.10.1 for the correction", "known_error": "Twenty-four acceptors' levels were 0.26 eV from measured ones on average, and mostly too deep, and localised holes were up to 0.8 eV too deep; formation energies were 0.5 eV off for Schottky and Frenkel pairs, nearly all in halides, and a like calculation of neutral oxygen vacancies was 0.8 eV off."}, "notes": ["N₂ is taken as no richer than at 1000 K and 1 bar, and all else is at 0 K.", "The remaining notes are on the crystal's structure and ground state.", "The gap in r²SCAN+rVV10 is typically 20 to 30% too narrow, by our tests."], "caution": "Some of these results are doubtful; see the notes after them.", "values": {"host_band_gap_eV": 3.24, "stable_charges": [0, -1], "further_charges_may_be_stable": true, "transition_levels": [{"charges": "0/-1", "above_valence_band_eV": 0.9, "below_conduction_band_eV": 2.34, "kind": "hole localised at the defect"}], "formation_energy_with_fermi_level_at_valence_band_top_eV": {"0": 2.38, "-1": 3.28}, "formation_energy_with_fermi_level_in_mid_gap_eV": 1.66, "growth_for_these_energies": {"favours_the_defect": "most", "chemical_potentials_from_elements_at_0_K_eV": {"N": -1.22, "Se": 0.0}, "in_equilibrium_with": ["elemental Se", "solid Si₃N₄ from the Materials Project"]}, "unpaired_electrons": {"0": 1, "-1": 0}, "capture_of_a_carrier": {"charge_before": 0, "captures": "electron", "zero_phonon_line_eV": 2.34, "relaxation_energy_eV": 0.54, "mean_phonon_energy_meV": 53, "huang_rhys_factor": 10.3, "classical_barrier_to_nonradiative_capture_eV": 1.49, "emission_peak_if_radiative_eV": 1.8, "emission_width_at_300_K_eV": 0.45}}, "structure": {"cell": {"a": 6.302, "b": 16.984, "c": 6.173, "beta": 100.23}, "sites": [["Si", "4e", 0.1231, 0.0644, 0.1221], ["Si", "4e", 0.3649, 0.1951, 0.3578], ["Se", "4e", 0.0084, 0.0488, 0.7524], ["Se", "4e", -0.0024, 0.6809, 0.2584], ["Se", "4e", 0.4929, 0.1918, 0.7288], ["Se", "4e", 0.4856, 0.0778, 0.2434]], "relaxed_in": "r²SCAN+rVV10", "starting_structure": "a calculated one from the Materials Cloud three-dimensional crystals database, as copied in the data set Massive Atomic Diversity"}, "ground_state": {"method": "r²SCAN+rVV10", "program": "our DFT code", "energy_above_hull_meV_per_atom": 0, "magnetic_order": "none"}, "notes_on_the_results": {"notes": ["Charges from +1 to −1 were calculated, in a supercell of 72 atoms whose images lie 9.6 Å apart. There, at one mean-value k-point, away from Γ, VASP relaxed ten defect structures with PBEsol, and then, with r²SCAN+rVV10, the best at each charge that the defect held. A relaxation stops, often at its first step in the second functional, once it is predicted to gain under 4 meV more in the first or 8 meV in the second, and that gain is counted. One that runs out of steps may have up to 50 meV left. The size correction (after Kumagai and Oba) uses a static permittivity of 5.0 to 7.2 by axis. Of three sites it is on the one that is lowest at a charge of −1, by 0.50 and 0.51 eV in PBEsol. Its other charges were started only there, and on another site its levels may differ. Of the four sites that Se has, only three were calculated.", "Aligned by the mean electrostatic potential, HSE06's valence-band top lies 0.34 eV below r²SCAN+rVV10's, and its conduction-band bottom 0.26 eV above r²SCAN+rVV10's, whose gap is 2.64 eV with the supercell's settings. Unless it is said below, a deep level stays put while those edges move, so its depth changes by that edge's shift.", "At the level (0/−1) the hole is localised on and around one N (one with 2 Si neighbours). Its energy is taken from the orbital that it empties, in the distorted cell with that orbital filled, since r²SCAN would spread it out, and moves with the valence-band top from r²SCAN to HSE06. It isn't known whether the defect can turn positive, since no starting structure put a second hole into the first one's distortion.", "At a charge of −1, it has 2 Si at 1.65 Å, where Se had 2 Si at 2.29 Å, and lies 0.7 Å off the site. At a charge of 0 the defect has the localised hole. 48% of its orbital is on one N, with 30% on one Se nearby. The N's 2 bonds to Si, of 1.65 Å, lengthen by 0.03 Å. The angle between those two bonds opens from 129° to 138°.", "At a charge of 0 the defect can capture an electron from the conduction-band bottom, which frees 2.34 eV. The atoms then move, by 3.5 amu^½ Å in mass-weighted distance, and give 0.54 eV to phonons, so the emission peaks at 1.80 eV. Of that relaxation, 0.05 eV is the correction for the cell's size, mostly for the ions' polarisation beyond it. The motion and its forces are only those within the cell. By the forces that set off that motion, the phonons' mean energy is 53 meV, and so the Huang–Rhys factor is 10. That makes the band 0.40 eV wide at half its height in the cold, and 0.45 eV at 300 K. The two states' parabolas cross 1.5 eV up, which is the classical barrier to capture without light. Any error in HSE06's gap passes into these energies. Stiff modes rule the phonons' mean energy, so the Huang–Rhys factor is a lower bound. In our tests in GaN, this method's emission peaks were 0.15 to 0.9 eV too low.", "Only the nearest neighbours are listed, so longer bonds may be left out. HSE06 often makes so wide a gap too narrow, by a few tenths of an eV or, in the widest, by over 2 eV, so levels may lie further from one edge or both than is given, and one just inside the true gap may be missed. The edges' error also passes into the formation energies of charged states, and of those with a shallow or localised carrier."]}, "run_times": {"this_property": ["Our DFT code, r²SCAN single point, 2 runs (24 atoms): 21 s (16 k-points) and 58 s (64 k-points) on 4 vCPUs (Intel Xeon 6975P-C).", "Our DFT code, r²SCAN single point with band energies, 4 runs (24 atoms): from 17 s (30 k-points, bands at 4 k-points) to 80 s (16 k-points, bands at 30 k-points) on 4 vCPUs, summing to 3.1 min.", "Our DFT code, HSE06 single point with band energies (24 atoms, 16 k-points, bands at 2 k-points): 3.0 min on 32 vCPUs (AMD EPYC).", "Our DFT code, r²SCAN DFPT Γ-point phonons, permittivity and Born charges with their ground state (24 atoms, 30 k-points, further k-points of its own for the field's response): 8 s on one H100 GPU.", "pydefect, finite-size charge corrections, 18 runs: 1 to 6 s each on 4 vCPUs (AMD EPYC), summing to 56 s.", "Its runs, timed or not, include those on the perfect crystal, and any on an element, but not those behind its hull of competing phases."]}}